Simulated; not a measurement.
{"formula": "CsBiO3", "space_group": "R-3", "property": "relaxed structure and formation energy", "method": {"name": "r²SCAN", "program": "dft", "known_error": "On oxides and halides in our tests, it missed measured formation enthalpies by 0.07 eV per atom and volumes by 1% on average. Its competing phases and elements may have used any of our builds. Put on one zero, their energies agreed within 0.13 meV per atom in nine of ten, but about one magnetic run in fifty ended in another state."}, "notes": ["A learned potential took the relaxation's first steps, and DFT finished it. No distortion of lower symmetry was looked for, except any that an order of spins or orbitals brings, so the crystal may be unstable against one.", "The values with spin–orbit coupling rest on a further run, with no atom moved. All the others leave it out. In our tests on four compounds of Pb, formation energies lay 0.12 eV per atom below measured enthalpies on average without the coupling, and 0.03 below with it.", "The hull is built from a list of measured and predicted phases of these elements, in the same method. Most of those were relaxed by a learned potential and then loosely by DFT, which in a few left the potential's cell as it was.", "Without spin–orbit coupling, which lowers free atoms of Tl, Pb, Bi and Po, the cohesive energy is too high.", "The formation energy is relative to bcc Cs, rhombohedral Bi and O₂ molecules.", "The gap in r²SCAN is typically 20 to 30% too narrow, by our tests."], "structure": {"cell": {"a": 5.794, "c": 20.893}, "sites": [["Cs", "6c", 0, 0, 0.1332], ["Bi", "6c", 0, 0, 0.335], ["O", "18f", 0.0036, 0.419, 0.9408]], "relaxed_in": "r²SCAN", "before_relaxation": {"source": "a calculated one from the Open Quantum Materials Database", "space_group": "R-3", "cell": {"a": 5.817, "c": 20.678}, "sites": [["Cs", "6c", 0, 0, 0.1337], ["Bi", "6c", 0, 0, 0.3352], ["O", "18f", 0.004, 0.4156, 0.9397]]}}, "values": {"formation_energy_eV_per_atom": -1.241, "energy_above_hull_meV_per_atom": 0, "cohesive_energy_eV_per_atom": 3.54, "band_gap_eV": 1.58, "gap_is_direct": false, "least_direct_gap_eV": 1.74, "density_g_per_cm3": 6.39, "volume_Å3_per_atom": 20.25, "magnetic_order": "none", "formation_energy_with_spin_orbit_eV_per_atom": -1.151, "band_gap_with_spin_orbit_eV": 1.61, "least_direct_gap_with_spin_orbit_eV": 1.75, "dimensions_of_bonding": 3, "is_polar": false, "nearest_neighbours_Å": {"Bi–O": 2.13, "Cs–O": 2.87}, "neighbours": {"Cs": "6 O (3 at 2.87 and 3 at 3.41 Å) [3 more O at 3.71 Å]", "Bi": "6 O (3 at 2.13 and 3 at 2.14 Å)", "O": "2 Bi at 2.13 and 2.14 Å (103° apart) and 2 Cs at 2.87 and 3.41 Å"}, "shortest_distances_of_other_pairs_Å": {"Bi–Bi": 3.35, "Cs–Cs": 3.63}, "lowest_mixture_of_other_formulas": [{"formula": "Cs2Bi4O7", "space_group": "C2/c", "share_of_atoms": 0.487, "formation_energy_eV_per_atom": -1.412, "structure_is_from": "the Materials Project"}, {"formula": "CsO2", "space_group": "C2/c", "share_of_atoms": 0.375, "formation_energy_eV_per_atom": -0.957, "structure_is_from": "our own calculations"}, {"formula": "Bi4O7", "space_group": "P-1", "share_of_atoms": 0.138, "formation_energy_eV_per_atom": -1.197, "structure_is_from": "the Materials Project"}], "energy_above_that_mixture_meV_per_atom": -29}, "notes_on_the_results": {"notes": ["Through its 6 O, Bi shares edges with 3 Bi. That count leaves out Cs.", "Learned potentials relaxed some other structures of this formula and put them higher, and DFT didn't calculate them. The nearest is in space group Pm-3m, and is estimated to lie about 170 meV per atom higher.", "The relaxed crystal is itself among the listed phases, one built by analogy with a form of NaBiO₃.", "No moments survive from a start with parallel spins.", "The band gap is indirect, from a point near k = (0.49, −0.19, 0.46) to Γ. The least direct gap lies at Γ. Here k is in the reciprocal axes of the conventional cell."]}, "run_times": {"relaxation_and_ground_state": ["The learned potential PET-MAD, first guess at the structure, which DFT may not use (10 atoms): 19 s on 4 vCPUs (AMD EPYC).", "r²SCAN single point, 3 runs (10 atoms): from 7 s (32 k-points) to 22 s (196 k-points) on 4 vCPUs (Intel Xeon), summing to 38 s.", "r²SCAN relaxation (10 atoms, 4×4×4 k-mesh, 5 steps): 7 s on 4 vCPUs (Intel Xeon).", "r²SCAN single point with band energies, 3 runs (10 atoms, 4×4×4 k-mesh): from 6 s (bands at 15 k-points) to 10 s (bands at 64 k-points) on 4 vCPUs (Intel Xeon), summing to 25 s.", "r²SCAN+SOC single point with band energies (10 atoms, 32 k-points, bands at 11 k-points): 7 s on 16 vCPUs (Intel Xeon).", "Together these used 7.8 vCPU-minutes."]}}